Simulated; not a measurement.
{"formula": "Ca2BiIrO6", "space_group": "R-3", "property": "electric field gradients and quadrupole couplings", "method": {"name": "r²SCAN", "program": "dft", "known_error": "These runs use the DFT code's usual PAW data, as the ground state did."}, "notes": ["Spin–orbit coupling is left out, which can move the gradients at and beside Bi and Ir. In our tests it moved some heavy elements' by next to nothing, and Bi's in Bi₂Se₃ by over half.", "The gradients are those of the magnetic state, whose order, uneven filling of the orbitals or slight distortion can give a site a gradient or an asymmetry that the structure's symmetry forbids. Where it makes a site's atoms differ, the largest is given. An NQR line leaves out the hyperfine field of that order, which would split it.", "The gradient at Ir depends on how its open d shell is filled, which spin–orbit coupling, left out here, can change. In our tests on four salts of Fe with nearly degenerate d orbitals, the splittings were mostly 1.6 to 3 times too large.", "The remaining notes are on the crystal's structure and ground state.", "The magnetic orders were compared without spin–orbit coupling, which is strong on Ir, and can change which is lowest.", "r²SCAN can choose the wrong magnetic order, or give one to a crystal that really has none."], "caution": "The crystal's structure or ground state is in some doubt; see the notes after the results.", "structure": {"cell": {"a": 5.881, "c": 13.542}, "sites": [["Ca", "6c", 0, 0, 0.2749], ["Bi", "3a", 0, 0, 0], ["Ir", "3b", 0, 0, 0.5], ["O", "18f", 0.0329, 0.2898, 0.584]], "relaxed_in": "r²SCAN", "starting_structure": "a calculated one, made by putting other elements into a structure from the Materials Project or the Crystallography Open Database and relaxing it with the learned potential PET-OMat"}, "values": {"sites": {"Ca": {"Vzz_1e21_V_per_m2": 3.5, "asymmetry": 0.0, "isotope": "43Ca", "quadrupole_coupling_size_MHz": 3.46, "highest_NQR_line_MHz": 0.741}, "Bi": {"Vzz_1e21_V_per_m2": -0.66, "asymmetry": 0.0, "Vzz_axis": "along c", "isotope": "209Bi", "quadrupole_coupling_size_MHz": 6.77, "highest_NQR_line_MHz": 1.13}, "Ir": {"Vzz_1e21_V_per_m2": -30.6, "asymmetry": 0.0, "isotope": "191Ir", "quadrupole_coupling_size_MHz": 604, "highest_NQR_line_MHz": 302}, "O": {"Vzz_1e21_V_per_m2": 8.92, "asymmetry": 0.38, "isotope": "17O", "quadrupole_coupling_size_MHz": 5.52, "highest_NQR_line_MHz": 1.61}}}, "ground_state": {"method": "r²SCAN", "program": "dft", "energy_above_hull_meV_per_atom": 100, "magnetic_order": "antiferromagnetic"}, "notes_on_the_results": {"notes": ["The gradients are for atoms at rest. Vzz is the tensor's principal value of largest size. A coupling is the size of eQVzz/h, for the isotope's tabulated quadrupole moment Q (Stone, IAEA, INDC(NDS)-0833, 2021, and for Bi arXiv:2503.19488).", "By Löwdin's projections in the DFT code, Bi's p orbital along the axis of Vzz holds 0.58 electrons, and the two across it 0.53 each on average. These counts move charge from anions to cations, so they compare only between sites with like neighbours, and to about 0.03 electron. In our tests an imbalance of under 0.2 electron followed the gradient poorly.", "The gradient at Ir is less sure than the known error says.", "The remaining notes are on the crystal's structure and ground state.", "The Ir ions lie on a symmetry axis and, by a rough count from the net moment, may have their d level partly filled. Uniform strains that split it led to no clearly lower state, but no run started from a Jahn–Teller distortion that alternates from ion to ion. So r²SCAN could have missed a gap that needs such a distortion, or an order of the orbitals or charges.", "Without a U, the gap in r²SCAN of a compound with moments on an open d shell can be several times too narrow."]}, "run_times": {"this_property": ["r²SCAN single point with electric field gradients (20 atoms, 864 k-points, spin-polarised): 2.2 min on 16 vCPUs (Intel Xeon).", "r²SCAN single point with electric field gradients on a coarser k-mesh as a check (20 atoms, 392 k-points, spin-polarised): 56 s on 16 vCPUs (Intel Xeon).", "r²SCAN single point (20 atoms, 392 k-points, spin-polarised): 70 s on 16 vCPUs (Intel Xeon).", "Together these used 69 vCPU-minutes."]}}